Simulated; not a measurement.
{"formula": "BaCu2GeS4", "space_group": "P3_121", "property": "point defect", "of": {"defect": "F on S's site", "site": ["S", "6c", 0.0461, 0.5306, 0.0528]}, "method": {"name": "r²SCAN supercell at one k-point, searched from several starting structures in PBEsol, corrected for its size, and set against HSE06's band edges", "program": "VASP 6.6.1, with our DFT code for the band edges and the permittivity, and pydefect 0.10.1 for the correction"}, "notes": ["F₂ is taken as no richer than at 1000 K and 1 bar, and all else is at 0 K.", "Only the nearest neighbours are listed, so longer bonds may be left out.", "The remaining notes are on the crystal's structure and ground state.", "A measured crystal that otherwise matches it is reported with a distortion to a lower symmetry, which the calculated one lacks.", "r²SCAN puts Cu's and Ag's filled d levels too high, so such a compound's gap is typically 0.6 to 1.1 eV too narrow, and can close."], "values": {"host_band_gap_eV": 2.39, "stable_charges": [1, -1], "transition_levels": [{"charges": "+1/-1", "above_valence_band_eV": 1.29, "below_conduction_band_eV": 1.1}], "formation_energy_with_fermi_level_at_valence_band_top_eV": {"+1": 0.6, "0": 2.19, "-1": 3.18}, "formation_energy_with_fermi_level_in_mid_gap_eV": 1.79, "growth_for_these_energies": {"favours_the_defect": "most", "chemical_potentials_from_elements_at_0_K_eV": {"F": -4.18, "S": -0.86}, "in_equilibrium_with": ["elemental Cu", "elemental Ge", "solid Cu₃GeS₄ from Alexandria", "solid Ba₂GeS₃F₂ (structure by analogy)"]}}, "structure": {"cell": {"a": 6.229, "c": 15.446}, "sites": [["Ba", "3a", 0.4318, 0, "1/3"], ["Cu", "6c", 0.0684, 0.4218, 0.4221], ["Ge", "3b", 0.2886, 0, "5/6"], ["S", "6c", 0.0461, 0.5306, 0.0528], ["S", "6c", 0.0944, 0.7632, 0.498]], "relaxed_in": "r²SCAN", "starting_structure": "a measured one from the Crystallography Open Database"}, "ground_state": {"method": "r²SCAN", "program": "our DFT code", "energy_above_hull_meV_per_atom": 0, "magnetic_order": "none"}, "notes_on_the_results": {"notes": ["Charges from +1 to −1 were calculated, in a supercell of 72 atoms whose images lie 10.8 Å apart. There, at one mean-value k-point, away from Γ, VASP relaxed 13 defect structures with PBEsol, and then, with r²SCAN, the best at each charge that the defect held. A relaxation stops, often at its first step in the second functional, once it is predicted to gain under 4 meV more in the first or 8 meV in the second, and that gain is counted. One that runs out of steps may have up to 50 meV left. The size correction (after Kumagai and Oba) uses a static permittivity of 10.3 to 10.4 by axis. Of two sites it is on the one that is lowest at a charge of +1, by 0.10 eV in PBEsol. Its other charges were started only there, and on another site its levels may differ.", "Aligned by the mean electrostatic potential, HSE06's valence-band top lies 0.67 eV below r²SCAN's, and its conduction-band bottom 0.24 eV above r²SCAN's, whose gap is 1.48 eV with the supercell's settings. Unless it is said below, a deep level stays put while those edges move, so its depth changes by that edge's shift.", "The level (+1/−1) takes more than one electron at once (negative U), and there the charge 0 lies 0.30 eV higher.", "At a charge of +1, it has 1 Ge at 1.83 Å, where S had 1 Ge at 2.24 Å, 2 Cu at 2.33 to 2.39 Å and 1 Ba at 3.21 Å (of which 1 Ba is now 3.48 Å away and 2 Cu are now 3.14 to 3.22 Å away), and lies 0.6 Å off the site. At a charge of −1, it has 1 Cu at 1.99 Å and 1 Ba at 2.46 Å, where S had 1 Ge at 2.24 Å, 2 Cu at 2.33 to 2.39 Å and 1 Ba at 3.21 Å (of which 1 Cu is now 3.46 Å away and 1 Ge is now 3.03 Å away), and lies 1.4 Å off the site.", "The following capture's numbers are only for information, and aren't settled, since its level may in truth be shallow. At a charge of 0 the defect can capture an electron from the conduction-band bottom, which frees 1.39 eV. The atoms then move, by 4.4 amu^½ Å in mass-weighted distance, and give 0.62 eV to phonons, so the emission peaks at 0.78 eV. Of that relaxation, 0.06 eV is the correction for the cell's size, mostly for the ions' polarisation beyond it. The motion and its forces are only those within the cell. By the forces that set off that motion, the phonons' mean energy is 28 meV, and so the Huang–Rhys factor is 22. That makes the band 0.31 eV wide at half its height in the cold, and 0.44 eV at 300 K. The two states' parabolas cross 0.24 eV up, which is the classical barrier to capture without light. Any error in HSE06's gap passes into these energies. This capture is at the level (0/−1), 0.99 eV above the valence-band top and 1.39 eV below the conduction-band bottom. That isn't among the levels above, since the state at a charge of 0 misses being stable by 0.30 eV where it comes nearest. In that state, with one unpaired electron, it has 1 Cu at 2.07 Å and 1 Ba at 2.59 Å, where S had 1 Ge at 2.24 Å, 2 Cu at 2.33 to 2.39 Å and 1 Ba at 3.21 Å (of which 1 Cu is now 3.27 Å away and 1 Ge is now 2.62 Å away), and lies 0.7 Å off the site.", "The remaining notes are on the crystal's structure and ground state.", "The crystal's relaxation began in space group P3_1 with 24 atoms in the primitive cell, and ended within 0.03 Å of the higher symmetry of space group P3_121."], "on_the_method": {"known_error": "Twenty donors' levels were 0.15 eV from measured ones on average, but the seven deeper than 0.1 eV were 0.4 off and the worst 1.4; formation energies were 0.5 eV off for Schottky and Frenkel pairs, nearly all in halides, and a like calculation of neutral oxygen vacancies was 0.8 eV off."}}, "run_times": {"this_property": ["Our DFT code, r²SCAN single point (24 atoms, 36 k-points): 27 s on 4 vCPUs (Intel Xeon Platinum 8259CL).", "Our DFT code, HSE06 single point with band energies (24 atoms, 36 k-points, bands at 1 k-point): 4.3 min on 16 vCPUs (AMD EPYC).", "Our DFT code, r²SCAN single point with band energies (24 atoms, 50 k-points, bands at 4 k-points): 38 s on 4 vCPUs (Intel Xeon Platinum 8488C).", "Our DFT code, r²SCAN DFPT Γ-point phonons, permittivity and Born charges with their ground state (24 atoms, 50 k-points, further k-points of its own for the field's response): 4.0 min on 16 vCPUs (AMD EPYC).", "pydefect, finite-size charge corrections, 14 runs: 2 to 3 s each on 4 vCPUs (AMD EPYC), summing to 30 s.", "Its runs, timed or not, include those on the perfect crystal, and any on an element, but not those behind its hull of competing phases."]}}